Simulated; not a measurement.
{"formula": "CdSnSb2", "space_group": "I-42d", "property": "surface energy and work function", "of": {"face": "(1 0 1)", "terminations": ["half a plane of Cd, with Sb at 0.73 Å and Cd at 1.46 Å beneath it as cut", "half a plane of Cd, with Sb at 0.72 Å and Sn at 1.46 Å beneath it as cut"]}, "method": {"name": "r²SCAN+rVV10 on a slab", "program": "dft", "known_error": "In our r²SCAN tests, work functions were 0.2 eV too low on average and up to 0.7 (37 faces of 16 crystals), and five elements' mean surface energies within 21% of measurement; compounds' are untested."}, "notes": ["The surface stress is rough: in our test on one face of a metal, it went from 0.8 to 1.9 N/m with the mesh and the thickness.", "The cut leaves half of one plane on each side, and a face that ends in a whole plane can have very different values.", "The cut breaks 6.4 Cd–Sb (2.81 Å) and 2.1 Sn–Sb (2.82 Å) bonds per nm², for the two new faces together.", "The slab's two sides differ, so its energy and stress are their means, and any pair of numbers is in the order of the terminations.", "The slab is bare and stoichiometric. A learned potential (PET-OMat) chose its cut and starting positions, from which r²SCAN+rVV10 relaxed it, with its middle held. A reconstruction may have been missed, and no other thickness was tried.", "The values leave out spin–orbit coupling."], "caution": "Some of these results are doubtful; see the notes after them.", "structure": {"cell": {"a": 6.531, "c": 12.904}, "sites": [["Cd", "4a", 0, 0, 0], ["Sn", "4b", 0, 0, 0.5], ["Sb", "8d", 0.2481, 0.25, 0.125]], "relaxed_in": "r²SCAN+rVV10", "starting_structure": "a calculated one from the Materials Project", "slab": {"atoms": 48, "thickness_A": 17.5, "surface_cell": {"a": 7.93, "b": 12.18, "gamma": 102.1}}}, "values": {"mean_surface_energy_J_per_m2": 0.61, "work_function_eV": [4.04, 4.75], "mean_tensile_surface_stress_averaged_over_directions_N_per_m": 0.6, "outer_atoms_move_out_from_slab_middle_A": [{"Cd": -1.03}, {"Cd": -1.11}]}, "ground_state": {"method": "r²SCAN+rVV10", "program": "dft", "energy_above_hull_meV_per_atom": 0, "magnetic_order": "none"}, "notes_on_the_results": {"notes": ["Relaxing forms new Sb–Sb bonds of 2.99 Å.", "It moves Sb atoms by up to 1.3 Å, so the values are of a face that has rearranged, and may no longer end as it was cut.", "Another cut of this face gives 0.62 J/m², as the mean of its two sides.", "Another cut of this face, which the learned potential puts about as low or lower, wasn't calculated to the end or failed a check.", "The remaining notes are on the crystal's structure and ground state.", "The ground state's bands, in r²SCAN+rVV10, touch or overlap only slightly, and that functional can close a real gap."]}, "run_times": {"this_property": ["The learned potential PET-OMat, first guess at the structure, which DFT may not use (8 atoms): 13 s on 4 vCPUs (AMD EPYC).", "The learned potential PET-OMat, screening and relaxations of candidate slabs, 4 runs (at most 112 atoms): from 23 s (1 face) to 4.0 min (13 faces) on 16 vCPUs (AMD EPYC), summing to 6.5 min.", "r²SCAN+rVV10 relaxation in a fixed cell, 6 runs (cell with vacuum): from 53 s (32 atoms, 18 k-points, 5 steps) to 3.2 min (48 atoms, 18 k-points, 6 steps) on 16 vCPUs (AMD EPYC), summing to 12 min.", "r²SCAN+rVV10 single point, 12 runs: from 25 s (8 atoms, 735 k-points) to 3.9 min (48 atoms, 35 k-points, cell with vacuum) on 16 vCPUs (AMD EPYC), summing to 20 min.", "r²SCAN+rVV10 single point with band energies, 3 runs (cell with vacuum): from 70 s (32 atoms, 45 k-points, bands at 14 k-points) to 2.2 min (32 atoms, 36 k-points, bands at 14 k-points) on 16 vCPUs (AMD EPYC), summing to 5.3 min.", "Together these used 12 vCPU-hours.", "These runs were for 6 cuts of its faces together."]}}